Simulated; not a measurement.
{"formula": "LaIn3", "space_group": "Pm-3m", "property": "relaxed structure and ground state", "method": {"name": "rVV10", "program": "VASP 6.6.1", "in_general": "The crystal is relaxed with density functional theory in VASP, a plane-wave PAW code, using rVV10, a nonlocal van der Waals functional, with spin. DFT starts from a learned potential's guess (PET-MAD or PET-OMat) where that lies near the starting structure, and from the starting structure too where the guess goes far. A few collinear magnetic orders are tried wherever a moment survives, and the relaxation keeps the starting symmetry unless such an order lowers it. All this is at 0 K, for perfectly ordered crystals, without zero-point energy, spin–orbit coupling or a Hubbard U. VASP gives the energies, forces and stresses, and our own optimiser moves the atoms and the cell, with the stress corrected for the finite cutoff."}, "structure": {"cell": {"a": 4.829}, "sites": [["La", "1a", 0, 0, 0], ["In", "3c", 0, 0.5, 0.5]], "relaxed_in": "rVV10", "starting_structure": "a calculated one from the Materials Project", "before_relaxation": {"space_group": "Pm-3m", "cell": {"a": 4.774}, "sites": [["La", "1a", 0, 0, 0], ["In", "3c", 0, 0.5, 0.5]]}}, "values": {"volume_Å3_per_atom": 28.14, "density_g_per_cm3": 7.13, "formation_energy_eV_per_atom": -0.468, "band_gap_eV": 0.0, "magnetic_order": "none"}, "notes_on_the_results": {"notes": ["Relaxed LaIn₃: space group Pm-3m, 4 atoms in the primitive cell, 28.14 Å³ per atom, 7.13 g/cm³", "Neighbours: La has 12 In at 3.41 Å [cuboctahedron]. In has 4 La at 3.41 Å and 8 In at 3.41 Å [cuboctahedron].", "Formation energy: −0.468 eV per atom, from double hcp La (space group P6_3/mmc) and fcc In (space group Fm-3m, not its usual form).", "Magnetism: no moments survive from a start with parallel spins.", "Band gap (rVV10): none, so it is a metal. The density of states at the Fermi level, averaged over about 0.1 eV, is 0.54 per eV per atom."]}, "run_times": {"this_calculation": ["VASP, rVV10 single point (4 atoms, 54 k-points, spin-polarised, light settings): 26 s on 16 vCPUs (AMD EPYC).", "The learned potential PET-OMat, finite-difference Hessian to precondition DFT's relaxation, 2 runs (4 atoms): 7 to 8 s each on 4 vCPUs (Intel Xeon).", "VASP, rVV10 relaxation, 2 runs (4 atoms, 3 steps): 80 s (256 k-points) and 2.0 min (11×11×11 k-mesh) on 16 vCPUs (AMD EPYC).", "VASP, rVV10 single point with band energies (4 atoms, 500 k-points, bands at 72 k-points): 51 s on 16 vCPUs (AMD EPYC).", "Together these used 75 vCPU-minutes."]}}